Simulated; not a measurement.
{"material": "amorphous DyLaO₃ on monolayer MoS₂", "family": "amorphous insulators on monolayer channels", "design": {"channel": "MoS2", "host": "Dy", "guest": "La", "share": 0.5, "nitrogen": 0}, "what": "one periodic stack of amorphous DyLaO₃ and monolayer MoS₂, with two interfaces", "formula": "Dy21La21Mo12H8O67S24", "method": "A stack is periodic, with one perfect trigonal prismatic sheet of 12 formula units between the two faces of a film of the insulator. The film was melted and quenched alone by the learned potential PET-MAD, with every mass set to 25 u, and four hydrogens on each face, which extra anions balance (two H₂O in an oxide). Restraints kept it within 21 Å, the anions apart, and each hydrogen on an anion near its face. That potential, with D3's dispersion, laid the sheet on the film and set the stack's height. Then r²SCAN+rVV10 relaxed its atoms for up to about eight steps at Γ, and r²SCAN at one other k-point lined up the sheet and the film's middle by the potentials at their atoms. The insulator's edges are medians over 6 cells of the glass alone, which PET-MAD quenched and r²SCAN relaxed. They are from PBE0 with 1/ε∞ of exact exchange, in one snapshot of PET-MAD's zero-point and 300 K vibrations. The sheet is cut from the 2H crystal, as r²SCAN+rVV10 relaxes that. Its edges are the free sheet's in HSE06, each moved as spin–orbit coupling moves r²SCAN's. The code is our DFT code, but for the crystal, the spin–orbit shifts and the glass's ε∞, which are VASP's.", "check_against_measurements": {"summary": "This method failed its check, against 20 barriers for holes by photoemission on MoS₂ and WS₂ of one or more layers. A change of insulator was 1.31 eV off (root mean square), where 0.5 was allowed and predicting no change gives 1.28. The values were 1.0 eV off, and the worst, one each of TiO₂ and ZnO, 2.5 eV. Three changes of channel on silica were 0.95 eV off, against 0.57. Six conduction edges by internal photoemission were from 0.4 eV too low to 1.4 eV too high. These figures are from before hydrogen was tethered to the anions in the melt. The channel's gap, which the barrier for electrons subtracts, is unchecked, as are the density, the permittivity and the bonds.", "properties": {}}, "known_limit": "Where our DFT code holds a lanthanide's 4f shell in the core, it uses pslibrary's PAW files with an added f projector. That projector was set by agreement with VASP, so a repeat in VASP isn't wholly independent.", "caveats": ["The barriers rest on the dipoles of the film's faces, which the potential and the assumed amount of hydrogen set, and the standard errors leave that out. The potential feels no long-range field, and nothing keeps a film unpolarised. So a stack's barriers are for the film's middle, between faces whose own can differ by 2 eV. An insulator that is grown on a sheet may meet it quite differently, and its screening of the sheet's gap isn't included.", "A stack has a gap if r²SCAN gives it over 0.3 eV at its one k-point. The others are averaged in, and the mean is unsound if they are the majority.", "The learned potential treated Dy as Y. DFT has Dy with its 4f shell in the core, so the edges leave out any 4f levels.", "By our own rule, a cell is partly crystallised if its cations' strongest Bragg peak is over half a perfect crystal's. Glassy ones have 0.15 to 0.4 of it, and some lie between.", "The hybrid's gaps of these glasses can miss those of real films by about 2 eV either way. Silica's is 9.9 eV against a measured 8.9 (Afanas'ev and Stesmans, 2000).", "The quick quench leaves defects in some films, such as molecules of water, or silicon with under four anions."], "this_stack": {"electron_barrier_ev": 3.203, "hole_barrier_ev": -0.011, "r2scan_gap_at_one_k_point_ev": 0.908}, "mean_of_all_stacks": {"electron_barrier_ev": 3.378, "hole_barrier_ev": -0.187, "percent_with_a_gap": 100.0}, "partly_crystallised": false, "strongest_bragg_peak_of_the_cations": 0.192, "closest_pair_across_without_hydrogen": {"atoms": "S–O", "angstrom": 2.66}, "hydrogens_on_no_anion": 0, "oxygens_with_two_or_more_hydrogens": 0, "quench_ps": 14.1, "structure_from_learned_potential": {"lattice_angstrom": [[11.0, 0.0, 0.0], [-5.5, 9.526, 0.0], [0.0, 0.0, 26.383]], "sites_fractional": [["Mo", 0.1619, 0.6801, 0.0501], ["S", 0.8292, 0.343, 0.9891], ["S", 0.8256, 0.3434, 0.1051], ["Mo", 0.3281, 0.0105, 0.0492], ["S", 0.9983, 0.6805, 0.9898], ["S", 0.9936, 0.6775, 0.108], ["Mo", 0.1619, 0.1769, 0.0493], ["S", 0.8291, 0.8458, 0.9897], ["S", 0.8292, 0.845, 0.1075], ["Mo", 0.329, 0.5119, 0.0501], ["S", 0.9944, 0.1761, 0.9904], ["S", 0.9953, 0.1779, 0.1081], ["Mo", 0.4958, 0.8453, 0.0496], ["S", 0.1632, 0.5159, 0.992], ["S", 0.1609, 0.5116, 0.1086], ["Mo", 0.4972, 0.3443, 0.0487], ["S", 0.1626, 0.0114, 0.9901], ["S", 0.1619, 0.0108, 0.108], ["Mo", 0.663, 0.6794, 0.0485], ["S", 0.3305, 0.3454, 0.9912], ["S", 0.3296, 0.3439, 0.1082], ["Mo", 0.8284, 0.0107, 0.0492], ["S", 0.4937, 0.6775, 0.9908], ["S", 0.4969, 0.679, 0.1087], ["Mo", 0.6608, 0.1752, 0.0478], ["S", 0.3293, 0.845, 0.9908], ["S", 0.3289, 0.846, 0.1088], ["Mo", 0.83, 0.513, 0.0474], ["S", 0.4942, 0.1756, 0.9895], ["S", 0.4962, 0.1759, 0.1071], ["Mo", 0.9954, 0.8445, 0.0488], ["S", 0.6621, 0.5121, 0.9891], ["S", 0.6652, 0.5142, 0.1065], ["Mo", 0.9958, 0.3442, 0.0489], ["S", 0.6621, 0.0097, 0.9901], ["S", 0.6631, 0.0131, 0.1082], ["O", 0.1058, 0.9918, 0.4768], ["Dy", 0.951, 0.312, 0.7526], ["O", 0.2373, 0.8188, 0.5584], ["O", 0.1005, 0.4679, 0.8165], ["Dy", 0.559, 0.1982, 0.7692], ["O", 0.6547, 0.6843, 0.8644], ["La", 0.8023, 0.5542, 0.7258], ["O", 0.3576, 0.3352, 0.4647], ["La", 0.1362, 0.9537, 0.7266], ["Dy", 0.513, 0.9892, 0.389], ["Dy", 0.1496, 0.6681, 0.6684], ["O", 0.5516, 0.8679, 0.8838], ["O", 0.12, 0.7819, 0.2619], ["Dy", 0.7276, 0.2285, 0.6309], ["La", 0.6338, 0.4465, 0.8567], ["O", 0.0126, 0.5276, 0.7238], ["La", 0.4403, 0.5985, 0.6219], ["La", 0.8779, 0.6832, 0.4552], ["O", 0.1108, 0.7678, 0.4251], ["O", 0.1383, 0.2995, 0.7291], ["La", 0.0773, 0.918, 0.5875], ["Dy", 0.0946, 0.6618, 0.8003], ["La", 0.3667, 0.4163, 0.7548], ["La", 0.6631, 0.2208, 0.2401], ["O", 0.2632, 0.7774, 0.8559], ["O", 0.1261, 0.0099, 0.3065], ["O", 0.5836, 0.3275, 0.3102], ["O", 0.7291, 0.1753, 0.4043], ["La", 0.2132, 0.6249, 0.4003], ["O", 0.8308, 0.3692, 0.5629], ["O", 0.8491, 0.5761, 0.2914], ["O", 0.8581, 0.1303, 0.4991], ["La", 0.7589, 0.5905, 0.5979], ["O", 0.7655, 0.7589, 0.2325], ["Dy", 0.4653, 0.8562, 0.7346], ["Dy", 0.4372, 0.9311, 0.6053], ["O", 0.6624, 0.6896, 0.6549], ["O", 0.4904, 0.7609, 0.5535], ["O", 0.2222, 0.1843, 0.5653], ["Dy", 0.749, 0.253, 0.4874], ["O", 0.184, 0.4931, 0.4836], ["O", 0.878, 0.1683, 0.8261], ["La", 0.1051, 0.2125, 0.4861], ["O", 0.4229, 0.6604, 0.7788], ["O", 0.6484, 0.9129, 0.348], ["O", 0.8049, 0.2375, 0.3029], ["O", 0.9078, 0.4018, 0.2135], ["O", 0.5349, 0.4953, 0.5539], ["O", 0.3885, 0.7623, 0.6594], ["O", 0.6743, 0.0102, 0.6027], ["La", 0.0607, 0.5509, 0.542], ["O", 0.2659, 0.5981, 0.2435], ["Dy", 0.7842, 0.9321, 0.6593], ["O", 0.9397, 0.6841, 0.536], ["O", 0.6702, 0.39, 0.6584], ["O", 0.7772, 0.3542, 0.774], ["O", 0.4902, 0.9974, 0.2546], ["O", 0.5223, 0.2084, 0.8538], ["O", 0.5483, 0.6133, 0.3071], ["O", 0.3959, 0.4164, 0.8476], ["O", 0.9026, 0.5192, 0.8724], ["O", 0.5422, 0.0897, 0.6895], ["O", 0.973, 0.7002, 0.6473], ["O", 0.6582, 0.5203, 0.4002], ["O", 0.8423, 0.8681, 0.5787], ["O", 0.539, 0.0015, 0.799], ["La", 0.7911, 0.4075, 0.3635], ["O", 0.9649, 0.7537, 0.773], ["O", 0.2362, 0.8043, 0.7393], ["La", 0.2895, 0.9323, 0.4811], ["Dy", 0.1108, 0.9898, 0.3907], ["La", 0.4303, 0.3663, 0.382], ["O", 0.0358, 0.4941, 0.345], ["Dy", 0.97, 0.3462, 0.8746], ["Dy", 0.7178, 0.9159, 0.5312], ["La", 0.1127, 0.2645, 0.645], ["O", 0.5914, 0.446, 0.7738], ["O", 0.5027, 0.1586, 0.5871], ["Dy", 0.2979, 0.9604, 0.2956], ["Dy", 0.9464, 0.809, 0.2865], ["O", 0.0148, 0.0132, 0.6635], ["La", 0.4378, 0.5917, 0.4885], ["O", 0.6827, 0.7623, 0.4655], ["O", 0.5154, 0.1568, 0.4791], ["O", 0.4158, 0.5699, 0.4004], ["O", 0.3509, 0.8067, 0.3339], ["O", 0.084, 0.1746, 0.3987], ["Dy", 0.6486, 0.7232, 0.3817], ["La", 0.8697, 0.124, 0.3555], ["O", 0.6943, 0.9099, 0.7351], ["Dy", 0.444, 0.9797, 0.8722], ["Dy", 0.4271, 0.2066, 0.6592], ["Dy", 0.0498, 0.5622, 0.2677], ["Dy", 0.4378, 0.2732, 0.5314], ["Dy", 0.6397, 0.5178, 0.2636], ["O", 0.1739, 0.3802, 0.8995], ["O", 0.4086, 0.8299, 0.4439], ["La", 0.7203, 0.9296, 0.8204], ["O", 0.3638, 0.3773, 0.6622], ["O", 0.5477, 0.3483, 0.2076], ["O", 0.1633, 0.5057, 0.6148], ["O", 0.8874, 0.8289, 0.3679], ["La", 0.3737, 0.6328, 0.8625], ["La", 0.4905, 0.7846, 0.2754], ["O", 0.3509, 0.1733, 0.7399], ["O", 0.3418, 0.046, 0.3776], ["O", 0.8695, 0.4627, 0.4532], ["O", 0.8862, 0.2075, 0.6739], ["O", 0.258, 0.9735, 0.6488], ["H", 0.7857, 0.7841, 0.1972], ["H", 0.2645, 0.5366, 0.2173], ["H", 0.5151, 0.341, 0.1734], ["H", 0.9251, 0.4237, 0.1781], ["H", 0.6794, 0.7222, 0.8982], ["H", 0.9358, 0.5813, 0.9013], ["H", 0.186, 0.3397, 0.9299], ["H", 0.3098, 0.358, 0.8663]]}, "structure_after_r2scan": {"lattice_angstrom": [[11.0, 0.0, 0.0], [-5.5, 9.526, 0.0], [0.0, 0.0, 26.383]], "sites_fractional": [["Mo", 0.1163, 0.7016, 0.0464], ["S", 0.7819, 0.3663, 0.9855], ["S", 0.7813, 0.368, 0.1031], ["Mo", 0.2819, 0.034, 0.0455], ["S", 0.951, 0.7023, 0.9863], ["S", 0.9481, 0.7009, 0.1049], ["Mo", 0.1158, 0.2008, 0.046], ["S", 0.783, 0.8688, 0.9855], ["S", 0.782, 0.8675, 0.1042], ["Mo", 0.2822, 0.5345, 0.047], ["S", 0.9495, 0.2015, 0.9864], ["S", 0.9486, 0.2012, 0.1048], ["Mo", 0.4495, 0.8675, 0.0455], ["S", 0.1176, 0.5368, 0.9873], ["S", 0.115, 0.5345, 0.1058], ["Mo", 0.45, 0.3676, 0.0466], ["S", 0.116, 0.0352, 0.9862], ["S", 0.1151, 0.0332, 0.1049], ["Mo", 0.6158, 0.7013, 0.0447], ["S", 0.2847, 0.369, 0.9884], ["S", 0.2825, 0.3669, 0.1059], ["Mo", 0.7823, 0.0346, 0.0453], ["S", 0.4467, 0.699, 0.9864], ["S", 0.4513, 0.7024, 0.1051], ["Mo", 0.6149, 0.2001, 0.0452], ["S", 0.2829, 0.8678, 0.9862], ["S", 0.2836, 0.8684, 0.1051], ["Mo", 0.7829, 0.5351, 0.0447], ["S", 0.4482, 0.2011, 0.9863], ["S", 0.4478, 0.1983, 0.1046], ["Mo", 0.9491, 0.8681, 0.0452], ["S", 0.6144, 0.5325, 0.9859], ["S", 0.6183, 0.5374, 0.1042], ["Mo", 0.95, 0.3684, 0.0454], ["S", 0.6148, 0.0341, 0.9858], ["S", 0.6161, 0.0346, 0.1048], ["O", 0.1168, 0.9829, 0.4765], ["Dy", 0.9658, 0.3015, 0.7501], ["O", 0.2547, 0.8104, 0.5574], ["O", 0.1093, 0.4636, 0.8157], ["Dy", 0.5867, 0.1997, 0.7752], ["O", 0.6862, 0.685, 0.8666], ["La", 0.8084, 0.5741, 0.7197], ["O", 0.3746, 0.3257, 0.4681], ["La", 0.1578, 0.9513, 0.7261], ["Dy", 0.5305, 0.9842, 0.3899], ["Dy", 0.1582, 0.6515, 0.67], ["O", 0.5486, 0.8472, 0.8877], ["O", 0.1336, 0.7636, 0.2645], ["Dy", 0.7451, 0.2202, 0.6311], ["La", 0.6572, 0.4497, 0.8587], ["O", 0.0047, 0.5136, 0.7243], ["La", 0.4727, 0.5983, 0.6273], ["La", 0.8976, 0.6833, 0.4552], ["O", 0.1286, 0.7664, 0.4226], ["O", 0.1575, 0.3025, 0.7298], ["La", 0.0935, 0.909, 0.5886], ["Dy", 0.0878, 0.6509, 0.7986], ["La", 0.3829, 0.4024, 0.7556], ["La", 0.6802, 0.2155, 0.2454], ["O", 0.2598, 0.7703, 0.8553], ["O", 0.1433, 0.9977, 0.3057], ["O", 0.5958, 0.3132, 0.3099], ["O", 0.7452, 0.1722, 0.4053], ["La", 0.2311, 0.6188, 0.4022], ["O", 0.8409, 0.3681, 0.5645], ["O", 0.864, 0.5637, 0.2929], ["O", 0.8727, 0.1241, 0.5001], ["La", 0.7788, 0.5709, 0.594], ["O", 0.7843, 0.748, 0.2332], ["Dy", 0.4749, 0.8542, 0.7347], ["Dy", 0.4503, 0.9164, 0.6035], ["O", 0.6962, 0.6758, 0.6611], ["O", 0.5097, 0.7507, 0.5569], ["O", 0.2349, 0.1745, 0.5664], ["Dy", 0.7637, 0.2474, 0.4891], ["O", 0.2005, 0.4851, 0.4842], ["O", 0.8973, 0.1495, 0.8228], ["La", 0.1196, 0.2015, 0.4869], ["O", 0.4335, 0.6545, 0.7794], ["O", 0.6656, 0.9073, 0.349], ["O", 0.8398, 0.2408, 0.3017], ["O", 0.9148, 0.396, 0.2086], ["O", 0.5497, 0.4846, 0.5575], ["O", 0.4023, 0.7545, 0.6605], ["O", 0.6895, 0.0018, 0.6042], ["La", 0.0804, 0.5453, 0.5422], ["O", 0.277, 0.585, 0.2443], ["Dy", 0.8067, 0.9325, 0.66], ["O", 0.9603, 0.6804, 0.5358], ["O", 0.6897, 0.3809, 0.6608], ["O", 0.8068, 0.3413, 0.7999], ["O", 0.5043, 0.9883, 0.2533], ["O", 0.5357, 0.2009, 0.86], ["O", 0.5644, 0.6074, 0.3076], ["O", 0.3997, 0.4085, 0.8531], ["O", 0.9205, 0.539, 0.8747], ["O", 0.5712, 0.095, 0.6973], ["O", 0.9929, 0.6948, 0.6464], ["O", 0.6778, 0.5163, 0.3989], ["O", 0.8567, 0.8634, 0.5812], ["O", 0.5511, 0.9927, 0.8023], ["La", 0.812, 0.4023, 0.3671], ["O", 0.972, 0.7546, 0.771], ["O", 0.2416, 0.7873, 0.7403], ["La", 0.306, 0.9294, 0.4808], ["Dy", 0.1286, 0.9818, 0.3899], ["La", 0.4459, 0.3552, 0.3854], ["O", 0.0546, 0.4891, 0.3469], ["Dy", 0.9398, 0.336, 0.8641], ["Dy", 0.7343, 0.9083, 0.5322], ["La", 0.1374, 0.261, 0.644], ["O", 0.6151, 0.4352, 0.7761], ["O", 0.5228, 0.1488, 0.5904], ["Dy", 0.3128, 0.9466, 0.2968], ["Dy", 0.9625, 0.7974, 0.2881], ["O", 0.0353, 0.009, 0.6654], ["La", 0.4544, 0.5819, 0.4913], ["O", 0.7009, 0.7539, 0.4672], ["O", 0.5309, 0.1537, 0.4811], ["O", 0.434, 0.5621, 0.4021], ["O", 0.3711, 0.8032, 0.3361], ["O", 0.1036, 0.1674, 0.3982], ["Dy", 0.6625, 0.7156, 0.3835], ["La", 0.8891, 0.1173, 0.3587], ["O", 0.7003, 0.8977, 0.7344], ["Dy", 0.4489, 0.9664, 0.8725], ["Dy", 0.4539, 0.2, 0.6633], ["Dy", 0.0574, 0.5421, 0.2688], ["Dy", 0.4509, 0.263, 0.5355], ["Dy", 0.6572, 0.509, 0.267], ["O", 0.1409, 0.3914, 0.9112], ["O", 0.4292, 0.8279, 0.4457], ["La", 0.7264, 0.9126, 0.8191], ["O", 0.3866, 0.3702, 0.665], ["O", 0.6075, 0.3737, 0.2], ["O", 0.1744, 0.4932, 0.6168], ["O", 0.9038, 0.8234, 0.3677], ["La", 0.3476, 0.6114, 0.8584], ["La", 0.5045, 0.7743, 0.278], ["O", 0.3731, 0.1695, 0.7446], ["O", 0.3591, 0.0403, 0.3777], ["O", 0.8863, 0.4568, 0.4548], ["O", 0.9033, 0.1926, 0.6735], ["O", 0.2828, 0.9685, 0.6507], ["H", 0.7993, 0.7713, 0.1978], ["H", 0.2755, 0.5123, 0.2236], ["H", 0.5232, 0.3297, 0.1802], ["H", 0.9003, 0.4384, 0.179], ["H", 0.6528, 0.7165, 0.8949], ["H", 0.97, 0.6112, 0.8998], ["H", 0.1612, 0.3174, 0.9037], ["H", 0.3288, 0.3196, 0.8667]]}, "definitions": "The barrier for holes is the channel's valence edge less the insulator's, and that for electrons is the insulator's conduction edge less the channel's. By our own rule, the glass's valence edge passes over one filled level for every 20 anions, which in oxides usually puts it 0.2 to 0.7 eV under the highest, and with nitrogen can put it further. Its conduction edge passes over up to as many empty levels that are spread over fewer than ten atoms.", "run_times": ["r²SCAN and HSE06 on the channel in our DFT code, 2 runs (3 to 12 atoms): 8 to 30 s each on 16 vCPUs (AMD EPYC, Intel Xeon).", "melt, quench and vibrations of the glass with PET-MAD, 6 runs (95 atoms): 1,650 to 1,878 s each on 4 vCPUs (AMD EPYC).", "r²SCAN relaxation of the glass in our DFT code, 6 runs (95 atoms): 185 to 616 s each on 16 vCPUs (AMD EPYC, Intel Xeon).", "levels of the glass in our DFT code, once with HSE06 and twice with dielectric-dependent PBE0, 6 runs (95 atoms): 263 to 731 s each on 16 vCPUs (AMD EPYC, Intel Xeon).", "melt and quench of the film with PET-MAD, 16 runs (117 atoms): 627 to 2,096 s each on 4 vCPUs (AMD EPYC, Intel Xeon).", "relaxation of the sheet on the film with PET-MAD and D3, 16 runs (153 atoms): 317 to 634 s each on 4 vCPUs (AMD EPYC).", "r²SCAN+rVV10 relaxation of the stack in our DFT code, 16 runs (153 atoms): 85 to 170 s each on 16 vCPUs (AMD EPYC)."]}